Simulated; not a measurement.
{"formula": "Rb2PbPuSe4", "space_group": "P2/m", "property": "band gap", "method": {"name": "HSE06, without phonons or spin–orbit coupling", "program": "dft", "known_error": "We have no test on such magnets, and in our tests on four magnetic dioxides of actinides HSE06 missed the measured gap by 0.3 eV on average."}, "notes": ["Whether the gap is direct is judged in the zone of the magnetic cell, which is twice as large as the crystal's primitive cell and folds its bands.", "Spin–orbit coupling, which is left out, splits a partly filled f shell, and may change this gap markedly.", "The remaining notes are on the crystal's structure and ground state.", "A partly filled 5f shell has several states in r²SCAN, and a calculation can end in one that is up to 0.1 eV per atom above the lowest, with another gap and another ranking of the magnetic orders.", "r²SCAN puts the filled 5f levels of plutonium too high and the empty ones too low, so the real gap may be much wider than r²SCAN's.", "r²SCAN+rVV10 can choose the wrong magnetic order, or give one to a crystal that really has none."], "caution": "The crystal's structure or ground state is in some doubt; see the notes after the results.", "structure": {"cell": {"a": 7.56, "b": 4.338, "c": 8.186, "beta": 107.46}, "sites": [["Rb", "1a", 0, 0, 0], ["Rb", "1e", 0.5, 0.5, 0], ["Pb", "1f", 0, 0.5, 0.5], ["Pu", "1g", 0.5, 0, 0.5], ["Se", "2m", 0.2585, 0, 0.702], ["Se", "2n", 0.2853, 0.5, 0.3036]], "relaxed_in": "r²SCAN+rVV10", "starting_structure": "a calculated one from the Alexandria database"}, "values": {"band_gap_eV": 0.75, "gap_type": "indirect", "least_direct_gap_eV": 0.88, "band_gap_with_spin_orbit_eV": null}, "ground_state": {"method": "r²SCAN+rVV10", "program": "dft", "energy_above_hull_meV_per_atom": 0, "band_gap_eV": 0.31, "band_gap_with_spin_orbit_eV": 0.3, "magnetic_order": "antiferromagnetic"}, "notes_on_the_results": {"notes": ["HSE06 with spin–orbit coupling isn't set up here for magnets. The change that the coupling makes in r²SCAN+rVV10 would leave a gap of 0.74 eV, but what it does to this partly filled shell there needn't hold in HSE06.", "The remaining notes are on the crystal's structure and ground state.", "The ground state's moments on plutonium are the spins alone, without the orbital moments that spin–orbit coupling brings. The real moments on plutonium, and their order, may be quite different, or they may vanish.", "A run with spin–orbit coupling can settle in several states, so it was started both afresh and from the saved density of a run without the coupling. The start from the density gives the values with the coupling, since it ended 20 meV per Pu atom below the fresh start, which had a gap of 0.39 eV. These starts can't rule out a still lower state. Each run that read the density was on the DFT code, and its time includes a repeat of the run that saved it."]}, "run_times": {"this_property": ["HSE06 single point with band energies (16 atoms, 18 k-points, bands at 7 k-points, spin-polarised): 20 min on 16 vCPUs (Intel Xeon).", "HSE06 single point with band energies (16 atoms, 18 k-points, bands at 7 k-points, spin-polarised): 9.2 min on 32 vCPUs (Intel Xeon).", "PBEsol+U single point, 2 runs (16 atoms, 6 k-points, spin-polarised): 30 to 39 s each on 4 vCPUs (Intel Xeon).", "PBEsol+U search for the lowest filling of the orbitals (16 atoms, 6 k-points, spin-polarised, light settings): 5.2 min on 4 vCPUs (Intel Xeon).", "Together these used 11 vCPU-hours."]}}